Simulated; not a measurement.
{"formula": "Fe2VS4", "space_group": "Cm", "property": "electric field gradients and quadrupole couplings", "method": {"name": "r²SCAN", "program": "dft", "known_error": "In our tests on 74 crystals, none a known magnet or with a U, 83 quadrupole couplings lay typically 10% from the measured ones, but small ones can be far off, and in four salts with nearly degenerate d orbitals Fe's Mössbauer splittings were mostly 1.6 to 3 times too large."}, "notes": ["The gradients are for atoms at rest. Vzz is the tensor's principal value of largest size. A coupling is the size of eQVzz/h, for the isotope's tabulated quadrupole moment Q (Stone, IAEA, INDC(NDS)-0833, 2021). A site's number counts its element's sites in the structure's order.", "The gradients are those of the magnetic state, whose order, uneven filling of the orbitals or slight distortion can give a site a gradient or an asymmetry that the structure's symmetry forbids. Where it makes a site's atoms differ, the largest is given. An NQR line leaves out the hyperfine field of that order, which would split it.", "The remaining notes are on the crystal's structure and ground state.", "r²SCAN's large moments can open a gap in a chalcogenide or pnictide of Fe, Co or Ni that is really a metal, as FeSe is, though a real gap may also be over twice as wide.", "r²SCAN can choose the wrong magnetic order, or give one to a crystal that really has none."], "caution": "The crystal's structure or ground state is in some doubt; see the notes after the results.", "values": {"sites": {"Fe1": {"Vzz_1e21_V_per_m2": -6.29, "asymmetry": 0.24}, "Fe2": {"Vzz_1e21_V_per_m2": -5.72, "asymmetry": 0.36}, "V": {"Vzz_1e21_V_per_m2": -1.73, "asymmetry": 0.3, "Vzz_axis": "at 64° to its shortest bond (to S)", "isotope": "51V", "quadrupole_coupling_size_MHz": 2.18, "highest_NQR_line_MHz": 0.462}, "S1": {"Vzz_1e21_V_per_m2": 3.61, "asymmetry": 0.03, "isotope": "33S", "quadrupole_coupling_size_MHz": 6.05, "highest_NQR_line_MHz": 3.03}, "S2": {"Vzz_1e21_V_per_m2": 2.97, "asymmetry": 0.25, "isotope": "33S", "quadrupole_coupling_size_MHz": 4.99, "highest_NQR_line_MHz": 2.52}, "S3": {"Vzz_1e21_V_per_m2": 3.52, "asymmetry": 0.27, "isotope": "33S", "quadrupole_coupling_size_MHz": 5.9, "highest_NQR_line_MHz": 2.99}, "S4": {"Vzz_1e21_V_per_m2": -2.5, "asymmetry": 0.53, "isotope": "33S", "quadrupole_coupling_size_MHz": 4.19, "highest_NQR_line_MHz": 2.19}}}, "structure": {"cell": {"a": 12.536, "b": 3.454, "c": 5.974, "beta": 116.49}, "sites": [["Fe", "2a", 0, 0, 0], ["Fe", "2a", 0.2631, 0, 0.3152], ["V", "2a", 0.5137, 0, 0.5993], ["S", "2a", 0.1422, 0, 0.8535], ["S", "2a", 0.3743, 0, 0.7607], ["S", "2a", 0.6235, 0, 0.3295], ["S", "2a", 0.8946, 0, 0.2851]], "relaxed_in": "r²SCAN", "starting_structure": "a calculated one from the Alexandria database"}, "ground_state": {"method": "r²SCAN", "program": "dft", "energy_above_hull_meV_per_atom": 47, "magnetic_order": "antiferromagnetic"}, "notes_on_the_results": {"notes": ["By Löwdin's projections, V's d orbitals hold 3.75 electrons, and dxy + dx²−y² − (dxz + dyz)/2 − dz² is −0.11, with z along the axis of Vzz. These counts move charge from anions to cations, so they compare only between sites with like neighbours, and to about 0.03 electron. A positive imbalance makes Vzz more positive, but uneven p orbitals, which aren't counted, often outweigh it.", "The remaining notes are on the crystal's structure and ground state.", "Against the structure on which the magnetic orders were first compared, the lowest one's relaxation strains the crystal by up to 1.9% and shifts atoms by up to 0.10 Å."]}, "run_times": {"this_property": ["r²SCAN single point with electric field gradients (14 atoms, 480 k-points, spin-polarised): 3.4 min on 16 vCPUs (Intel Xeon).", "r²SCAN single point (14 atoms, 480 k-points, spin-polarised): 74 s on 16 vCPUs (AMD EPYC).", "Together these used 74 vCPU-minutes."]}}